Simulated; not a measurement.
{"subject": "A step of wet etching: the Si–N bond of SiF₂–NH in the ring SiF₂NH(SiH₂NH)₃, attacked in water by HF with H₃O⁺, with 3 further water molecules", "context": "The cluster is a free molecule that stands for one site of silicon nitride, with no lattice to hold it. The etchant is met in acidified HF. Clusters and etchants are crossed systematically, so this needn't be a workable etch, and one step's rate isn't a film's etch rate.", "cluster_smiles": "F[Si:1]1(F)N[SiH2]N[SiH2]N[SiH2][NH:2]1", "etchant_smiles": "[FH:3].[OH3+]", "numbered_atoms": "1 is the centre, 2 leaves it, and 3 or an atom like it attacks. Protons on N, O, S and halogens are free to move, so the names are of the starting forms.", "total_charge": 1, "method": {"search": "A learned potential (OrbMol-v2), with a correction for the solvent that we fitted to DFT, searched at random for the complexes, intermediates and saddles, with protons passing directly or by way of the other molecules. It kept only paths on which the named etchant breaks the named bond, though a water may bind the centre too, and which leave the cluster's other bonds whole. So an attack by another of the molecules, on another bond or on a capping group may be faster. Most of that search ran on a quicker network that we taught to copy the potential, which then refined the lowest. All structures are closed shells, so no path by way of radicals, or of the solid's own electrons and holes, was searched.", "structures_and_vibrations": "B3LYP-D4 in PySCF, in a C-PCM continuum of water with SMD's radii (but at least 2 Å for metals), then converged the lowest candidates, followed each saddle downhill to both its ends by relaxations in short steps, and gave the vibrations, by differences of its forces. Its basis is def2-SVP on H to F, and def2-TZVP on heavier atoms without the main groups' f functions, with diffuse functions on N, chalcogens and halogens. Every structure, vibration and energy here is from DFT or beyond. ", "energies": "Final energies are single points by PySCF, in the def2-TZVPD basis with density fitting, in SMD's continuum of water at 25 °C, with SMD18's radii for Br and I and at least 2 Å for each metal. Elements past Kr have def2's scalar-relativistic core potentials, and there is no other relativity, no spin–orbit coupling and no counterpoise correction. The second continuum is C-PCM, with 1.2 times the van der Waals radii (1.32 Å for H, and at least 2.4 Å for metals) and no surface tensions. The values in a vacuum are on the same structures. There most ions with two or more negative charges don't bind their last electrons, which only the basis holds in. CCSD(T) is a composite estimate of its basis limit in a vacuum, with ωB97M-V's solvation energy added: Hartree–Fock in quadruple zeta, MP2's correlation extrapolated from triple and quadruple zeta (both by PySCF), and Psi4's DLPNO-CCSD(T) less its local MP2 in triple zeta, with its normal cut-offs, but for a tight one on pairs and looser ones on triples. The bases are jun-cc-pV(n+d)Z for H, B to F and Al to Cl, cc-pwCVnZ for the d block, and aug-cc-pwCVnZ less its highest diffuse shell for the heavier p block, with core potentials from Cu on. The d block's outer cores and the heavier p block's d shells are correlated, and other cores are frozen. On 14 small reactions of ours, the local approximation was 0.014 eV (0.6% of their mean size) from canonical CCSD(T) on average, and at most 0.04 eV (3%), and bound every complex a little too weakly.", "charges_and_bond_orders": "Charges, Wiberg's bond orders (both in intrinsic atomic orbitals) and frontier levels are ωB97M-V's in SMD. Atoms are numbered by their lines in that point's own structure, and angles are in degrees.", "free_energies": "A free energy adds to each method's energy the zero-point and thermal terms of a rigid rotor and harmonic oscillator, with Grimme's free-rotor entropy for soft modes, at 1 mol/L. Each state is the lowest arrangement that was found for it, with no symmetry number or entropy of conformers, so values are for one bond. Changes of conformer and of hydrogen bonds, the moves of protons away from an intermediate's centre or within the reactants' and products' complexes, and a metal's uptake of water are all taken to be fast.", "barriers_and_rates": "The barrier is the largest rise in free energy along the path, from the separate reactants, their complex, or any intermediate that is reached before that rise's top. B3LYP-D4, with estimated thermal terms, judges which minima off the path are so reached. But where such a minimum seemed deep enough to raise the barrier, and its way in lay within about 30 kJ/mol of that top, ωB97M-V at 25 °C settles it for all methods. Every method's barrier is along the path that is lowest by ωB97M-V, which needn't be its own lowest. Rates are Eyring's, with no tunnelling or recrossing. The continuum is that of pure water at 25 °C at every temperature, which is a rough stand-in for a hot or concentrated bath, and its own entropy is counted in the energy. Bringing molecules together costs a gas's entropy here, so a barrier from the separate reactants probably grows too fast with temperature, by roughly 15 kJ/mol in 100 K, and these rates give no reliable activation energy."}, "known_errors": "These calculations missed their check against measurements, in every method. On 31 measured rates of molecules in water, ωB97M-V's barriers are 13 kJ/mol (17%) off on average, which is over a hundredfold in rate. It orders 49 of 53 clearly different pairs of molecules' rates rightly, but its differences are about as far off as the measured ones are large. Against 19 etch rates of Si, Ge and their compounds, each taken as one site's barrier, it's 27 kJ/mol (30%) off, and orders only 16 of 21 clear pairs rightly, so it doesn't predict selectivities. Its 22 activation energies are 30 kJ/mol (51%) too low on average. No molecule tested an oxidation, fluoride's attack on Si, or any bond of Si or Ge but Si–O, and nothing tested HfO₂, ZrO₂, a low-k film or any III–V compound but AlN. For Si–N bonds, ωB97M-V's barriers are 38 kJ/mol (40%) too low on average against six etch rates of silicon nitride, and they wrongly make it faster than silica in dilute HF. In our own tests, three new searches in place of the one, with an earlier and less thorough way of following them up, moved 102 barriers by 4 kJ/mol (6%) on average, 13 of them by over 10, and by at most 26. Converging and vibrating the structures again in a triple-zeta basis on every atom moved 21 smaller cases' barriers by 1.2 kJ/mol (1.4%) on average, and by at most 4. The forces leave out the grid's response. Adding it, on a finer grid, moved 34 structures' free energies by 0.3 kJ/mol on average (0.4% of a typical barrier), and by at most 3.", "separate_reactants": {"about": "The zero of every level is the cluster alone at 1 mol/L, and the etchant together with its waters at 1 mol/L, each in the continuum. That leaves out the coming together of HF and H₃O⁺ from a dilute bath, whose free energy is +21 kJ/mol by ωB97M-V at 1 mol/L, from three waters round each.", "cluster": {"centre": "Si2", "centre's_charge": 1.96, "centre's_neighbours": [{"atoms": "Si2–N10", "group": "NH(Si), which leaves", "length_ang": 1.69, "bond_order": 0.81, "charge": -1.21, "hydrogen_bonds_accepted": 0}, {"atoms": "Si2–F1", "group": "F", "length_ang": 1.61, "bond_order": 0.64, "charge": -0.58, "hydrogen_bonds_accepted": 0, "angle_from_the_leaving_atom": 113}, {"atoms": "Si2–F3", "group": "F", "length_ang": 1.614, "bond_order": 0.61, "charge": -0.58, "hydrogen_bonds_accepted": 0, "angle_from_the_leaving_atom": 106}, {"atoms": "Si2–N4", "group": "NH(Si)", "length_ang": 1.686, "bond_order": 0.83, "charge": -1.21, "hydrogen_bonds_accepted": 0, "angle_from_the_leaving_atom": 114}], "highest_filled_eV": -9.672, "lowest_empty_eV": 0.841}, "etchant_with_its_waters": {"molecules": "HF + H₃O⁺ + 3 H₂O", "highest_filled_eV": -12.274, "imaginary_modes_counted_as_real_per_cm": ["30i"]}}, "mechanism": "associative: the centre takes a new group, and the bond breaks afterwards", "lowest_path_found": [{"point": "the reactants' complex", "molecules": "Si₄H₁₁N₄F₂⁺ + HF + 4 H₂O", "free_energy_at_25_C_kJ_per_mol": {"ωB97M-V": 19.2, "PBE0-D3(BJ)": 15.2, "r²SCAN-D4": 22.9, "LC-ωPBE-D3(BJ)": 16.6, "ωB97M-V in C-PCM": 13.7}, "energy_without_thermal_terms_by_ωB97M-V_kJ_per_mol": -49.1, "centre": "Si2", "centre's_charge": 1.97, "centre's_neighbours": [{"atoms": "Si2–N10", "group": "NH(Si), which leaves", "length_ang": 1.686, "bond_order": 0.83, "charge": -1.21, "hydrogen_bonds_accepted": 0}, {"atoms": "Si2–F1", "group": "F", "length_ang": 1.61, "bond_order": 0.63, "charge": -0.58, "hydrogen_bonds_accepted": 0, "angle_from_the_leaving_atom": 107}, {"atoms": "Si2–F3", "group": "F", "length_ang": 1.609, "bond_order": 0.63, "charge": -0.58, "hydrogen_bonds_accepted": 0, "angle_from_the_leaving_atom": 114}, {"atoms": "Si2–N4", "group": "NH(Si)", "length_ang": 1.695, "bond_order": 0.8, "charge": -1.21, "hydrogen_bonds_accepted": 0, "angle_from_the_leaving_atom": 114}]}, {"point": "saddle 1", "what": "Between the two ends of its descents, Si2–F11 forms, H33 moves from F11 to O14 and H35 moves from O14 to O15.", "unstable_mode_per_cm": "131i", "that_mode_mostly_changes": ["Si2–F11", "F11–H33"], "free_energy_at_25_C_kJ_per_mol": {"ωB97M-V": 33.1, "PBE0-D3(BJ)": 35.7, "r²SCAN-D4": 32.2, "LC-ωPBE-D3(BJ)": 33.6, "ωB97M-V in C-PCM": 40.7}, "energy_without_thermal_terms_by_ωB97M-V_kJ_per_mol": -42.5, "centre": "Si2", "centre's_charge": 1.94, "centre's_neighbours": [{"atoms": "Si2–N10", "group": "NH(Si), which leaves", "length_ang": 1.697, "bond_order": 0.8, "charge": -1.2, "hydrogen_bonds_accepted": 0}, {"atoms": "Si2–F1", "group": "F", "length_ang": 1.606, "bond_order": 0.64, "charge": -0.57, "hydrogen_bonds_accepted": 0, "angle_from_the_leaving_atom": 116}, {"atoms": "Si2–F3", "group": "F", "length_ang": 1.633, "bond_order": 0.57, "charge": -0.6, "hydrogen_bonds_accepted": 0, "angle_from_the_leaving_atom": 100}, {"atoms": "Si2–N4", "group": "NH(Si)", "length_ang": 1.712, "bond_order": 0.75, "charge": -1.18, "hydrogen_bonds_accepted": 0, "angle_from_the_leaving_atom": 122}, {"atoms": "Si2–F11", "group": "F", "length_ang": 2.421, "bond_order": 0.14, "charge": -0.61, "hydrogen_bonds_accepted": 2, "angle_from_the_leaving_atom": 80}], "other_changing_bonds": [{"atoms": "F11–H33", "length_ang": 1.259, "bond_order": 0.31}, {"atoms": "O14–H33", "length_ang": 1.11, "bond_order": 0.52}, {"atoms": "O14–H35", "length_ang": 1.036, "bond_order": 0.63}, {"atoms": "O15–H35", "length_ang": 1.513, "bond_order": 0.2}]}, {"point": "intermediate 1", "what": "an adduct", "molecules": "Si₄H₁₁N₄F₃ + H₃O⁺ + 3 H₂O", "free_energy_at_25_C_kJ_per_mol": {"ωB97M-V": -4.4, "PBE0-D3(BJ)": 1.6, "r²SCAN-D4": -3.8, "LC-ωPBE-D3(BJ)": -1.4, "ωB97M-V in C-PCM": -0.3}, "energy_without_thermal_terms_by_ωB97M-V_kJ_per_mol": -94.9, "centre": "Si2", "centre's_charge": 1.92, "centre's_neighbours": [{"atoms": "Si2–N10", "group": "NH(Si), which leaves", "length_ang": 1.755, "bond_order": 0.7, "charge": -1.17, "hydrogen_bonds_accepted": 1}, {"atoms": "Si2–F1", "group": "F", "length_ang": 1.716, "bond_order": 0.49, "charge": -0.62, "hydrogen_bonds_accepted": 1, "angle_from_the_leaving_atom": 92}, {"atoms": "Si2–F3", "group": "F", "length_ang": 1.761, "bond_order": 0.42, "charge": -0.61, "hydrogen_bonds_accepted": 0, "angle_from_the_leaving_atom": 88}, {"atoms": "Si2–N4", "group": "NH(Si)", "length_ang": 1.73, "bond_order": 0.74, "charge": -1.18, "hydrogen_bonds_accepted": 0, "angle_from_the_leaving_atom": 123}, {"atoms": "Si2–F11", "group": "F", "length_ang": 1.636, "bond_order": 0.6, "charge": -0.59, "hydrogen_bonds_accepted": 0, "angle_from_the_leaving_atom": 117}]}, {"point": "saddle 2", "what": "Between the two ends of its descents, H28 moves from O13 to N10.", "unstable_mode_per_cm": "875i", "that_mode_mostly_changes": ["N10–H28", "O13–H28"], "free_energy_at_25_C_kJ_per_mol": {"ωB97M-V": -8.7, "PBE0-D3(BJ)": -6.1, "r²SCAN-D4": -12.3, "LC-ωPBE-D3(BJ)": -8.7, "ωB97M-V in C-PCM": -8.2}, "energy_without_thermal_terms_by_ωB97M-V_kJ_per_mol": -90.3, "note": "By ωB97M-V, with the thermal terms, it lies under a neighbouring minimum, and so is no barrier from that side.", "centre": "Si2", "centre's_charge": 1.93, "centre's_neighbours": [{"atoms": "Si2–N10", "group": "NH(Si), which leaves", "length_ang": 1.788, "bond_order": 0.63, "charge": -1.1, "hydrogen_bonds_accepted": 1}, {"atoms": "Si2–F1", "group": "F", "length_ang": 1.706, "bond_order": 0.5, "charge": -0.62, "hydrogen_bonds_accepted": 1, "angle_from_the_leaving_atom": 91}, {"atoms": "Si2–F3", "group": "F", "length_ang": 1.751, "bond_order": 0.43, "charge": -0.61, "hydrogen_bonds_accepted": 0, "angle_from_the_leaving_atom": 89}, {"atoms": "Si2–N4", "group": "NH(Si)", "length_ang": 1.723, "bond_order": 0.76, "charge": -1.17, "hydrogen_bonds_accepted": 0, "angle_from_the_leaving_atom": 122}, {"atoms": "Si2–F11", "group": "F", "length_ang": 1.631, "bond_order": 0.62, "charge": -0.59, "hydrogen_bonds_accepted": 0, "angle_from_the_leaving_atom": 116}], "other_changing_bonds": [{"atoms": "N10–H28", "length_ang": 1.347, "bond_order": 0.38}, {"atoms": "O13–H28", "length_ang": 1.182, "bond_order": 0.46}]}, {"point": "intermediate 2", "what": "an adduct", "molecules": "Si₄H₁₂N₄F₃⁺ + 4 H₂O", "free_energy_at_25_C_kJ_per_mol": {"ωB97M-V": -24.5, "PBE0-D3(BJ)": -16.5, "r²SCAN-D4": -18.5, "LC-ωPBE-D3(BJ)": -21.5, "ωB97M-V in C-PCM": -30.1}, "energy_without_thermal_terms_by_ωB97M-V_kJ_per_mol": -111.4, "note": "It's the same molecule as intermediate 6, but for its conformer and any protons away from the centre, with a like group named as the one that leaves. So no saddle need be crossed between them.", "centre": "Si2", "centre's_charge": 1.96, "centre's_neighbours": [{"atoms": "Si2–N10", "group": "NH₂(Si), which leaves", "length_ang": 1.855, "bond_order": 0.54, "charge": -0.97, "hydrogen_bonds_accepted": 0}, {"atoms": "Si2–F1", "group": "F", "length_ang": 1.682, "bond_order": 0.53, "charge": -0.64, "hydrogen_bonds_accepted": 0, "angle_from_the_leaving_atom": 89}, {"atoms": "Si2–F3", "group": "F", "length_ang": 1.63, "bond_order": 0.62, "charge": -0.59, "hydrogen_bonds_accepted": 0, "angle_from_the_leaving_atom": 113}, {"atoms": "Si2–N4", "group": "NH(Si)", "length_ang": 1.718, "bond_order": 0.77, "charge": -1.17, "hydrogen_bonds_accepted": 0, "angle_from_the_leaving_atom": 122}, {"atoms": "Si2–F11", "group": "F", "length_ang": 1.723, "bond_order": 0.46, "charge": -0.62, "hydrogen_bonds_accepted": 0, "angle_from_the_leaving_atom": 88}], "imaginary_modes_counted_as_real_per_cm": ["16i"]}, {"point": "held point 1", "what": "No clearly lower saddle was found for this part, in which Si2–N10 breaks. So B3LYP-D4 held that bond at a series of lengths, and relaxed each structure from its neighbour, starting from an arrangement that the learned potential had searched for. This is that scan's highest point.", "scan's_lengths_ang": [1.94, 2.07, 2.23, 2.39, 2.56, 2.72, 2.88, 3.04, 3.2, 3.36, 3.52], "scan's_B3LYP-D4_energies_above_a_minimum_with_the_bond_whole_kJ_per_mol": [20.5, 20.0, 28.9, 35.0, 37.4, 38.9, 40.2, 41.6, 43.2, 45.2, 47.1], "free_energy_at_25_C_kJ_per_mol": {"ωB97M-V": -4.0, "PBE0-D3(BJ)": 4.8, "r²SCAN-D4": 1.0, "LC-ωPBE-D3(BJ)": 4.4, "ωB97M-V in C-PCM": -10.9}, "energy_without_thermal_terms_by_ωB97M-V_kJ_per_mol": -71.1, "centre": "Si2", "centre's_charge": 2.08, "centre's_neighbours": [{"atoms": "Si2–N10", "group": "NH₂(Si), which leaves", "length_ang": 3.516, "bond_order": 0, "charge": -1.04, "hydrogen_bonds_accepted": 0}, {"atoms": "Si2–F1", "group": "F", "length_ang": 1.588, "bond_order": 0.66, "charge": -0.56, "hydrogen_bonds_accepted": 0, "angle_from_the_leaving_atom": 73}, {"atoms": "Si2–F3", "group": "F", "length_ang": 1.591, "bond_order": 0.65, "charge": -0.56, "hydrogen_bonds_accepted": 0, "angle_from_the_leaving_atom": 67}, {"atoms": "Si2–N4", "group": "NH(Si)", "length_ang": 1.67, "bond_order": 0.83, "charge": -1.22, "hydrogen_bonds_accepted": 0, "angle_from_the_leaving_atom": 78}, {"atoms": "Si2–F11", "group": "F", "length_ang": 1.593, "bond_order": 0.65, "charge": -0.57, "hydrogen_bonds_accepted": 0, "angle_from_the_leaving_atom": 170}], "other_imaginary_modes_counted_as_real_per_cm": ["10i"]}, {"point": "the products' complex", "molecules": "Si₄H₁₄N₄OF₃⁺ + 3 H₂O", "free_energy_at_25_C_kJ_per_mol": {"ωB97M-V": -80.5, "PBE0-D3(BJ)": -71.1, "r²SCAN-D4": -74.9, "LC-ωPBE-D3(BJ)": -77.8, "ωB97M-V in C-PCM": -92.0}, "energy_without_thermal_terms_by_ωB97M-V_kJ_per_mol": -156.7, "centre": "Si2", "centre's_charge": 2.0, "centre's_neighbours": [{"atoms": "Si2–N10", "group": "NH₃(Si), which leaves", "length_ang": 5.644, "bond_order": 0, "charge": -0.8, "hydrogen_bonds_accepted": 0}, {"atoms": "Si2–F1", "group": "F", "length_ang": 1.638, "bond_order": 0.58, "charge": -0.59, "hydrogen_bonds_accepted": 0}, {"atoms": "Si2–F3", "group": "F", "length_ang": 1.68, "bond_order": 0.55, "charge": -0.63, "hydrogen_bonds_accepted": 0}, {"atoms": "Si2–N4", "group": "NH₂(Si)", "length_ang": 1.92, "bond_order": 0.47, "charge": -0.97, "hydrogen_bonds_accepted": 0}, {"atoms": "Si2–F11", "group": "F", "length_ang": 1.634, "bond_order": 0.59, "charge": -0.6, "hydrogen_bonds_accepted": 0}, {"atoms": "Si2–O14", "group": "OH", "length_ang": 1.655, "bond_order": 0.72, "charge": -0.89, "hydrogen_bonds_accepted": 1}]}], "barrier": {"at_25_C_kJ_per_mol": {"ωB97M-V": 33.1, "PBE0-D3(BJ)": 35.7, "r²SCAN-D4": 32.2, "LC-ωPBE-D3(BJ)": 33.6, "ωB97M-V in C-PCM": 40.7}, "range_over_the_methods_kJ_per_mol": 8.5, "that_range_as_percent_of_ωB97M-V's_barrier": 26, "by_ωB97M-V_it_runs": "from the separate reactants to saddle 1", "its_parts_by_ωB97M-V_kJ_per_mol": {"energy_in_a_vacuum": -74.5, "the_continuum": 32.0, "zero_point_energy": 16.8, "thermal_enthalpy": -1.4, "minus_T_times_entropy": 60.1}, "the_same_rise_by_the_structures'_B3LYP-D4_kJ_per_mol": 37.2}, "rates": [{"celsius": 25, "barrier_by_ωB97M-V_kJ_per_mol": 33.1, "log10_of_the_rate_per_second_with_1_mol_per_L_of_etchant_with_its_parts_together": {"ωB97M-V": 7.0, "PBE0-D3(BJ)": 6.5, "r²SCAN-D4": 7.2, "LC-ωPBE-D3(BJ)": 6.9, "ωB97M-V in C-PCM": 5.7}}, {"celsius": 80, "barrier_by_ωB97M-V_kJ_per_mol": 44.4, "log10_of_the_rate_per_second_with_1_mol_per_L_of_etchant_with_its_parts_together": {"ωB97M-V": 6.3, "PBE0-D3(BJ)": 5.9, "r²SCAN-D4": 6.4, "LC-ωPBE-D3(BJ)": 6.2, "ωB97M-V in C-PCM": 5.2}}], "another_path": {"mechanism": "associative: the centre takes a new group, and the bond breaks afterwards", "points": ["the reactants' complex", "saddle 1", "intermediate 1", "saddle 2", "intermediate 2", {"point": "saddle 3", "what": "Between the two ends of its descents, H26 moves from O14 to N4.", "unstable_mode_per_cm": "997i", "that_mode_mostly_changes": ["N4–H26", "O14–H26"], "free_energy_at_25_C_kJ_per_mol": {"ωB97M-V": 1.0, "PBE0-D3(BJ)": 4.2, "r²SCAN-D4": -2.0, "LC-ωPBE-D3(BJ)": 3.6, "ωB97M-V in C-PCM": -1.8}, "energy_without_thermal_terms_by_ωB97M-V_kJ_per_mol": -76.8, "centre": "Si2", "centre's_charge": 1.97, "centre's_neighbours": [{"atoms": "Si2–N10", "group": "NH₂(Si), which leaves", "length_ang": 1.845, "bond_order": 0.57, "charge": -0.96, "hydrogen_bonds_accepted": 0}, {"atoms": "Si2–F1", "group": "F", "length_ang": 1.688, "bond_order": 0.52, "charge": -0.61, "hydrogen_bonds_accepted": 1, "angle_from_the_leaving_atom": 89}, {"atoms": "Si2–F3", "group": "F", "length_ang": 1.621, "bond_order": 0.64, "charge": -0.57, "hydrogen_bonds_accepted": 0, "angle_from_the_leaving_atom": 116}, {"atoms": "Si2–N4", "group": "NH₂(Si)", "length_ang": 1.78, "bond_order": 0.67, "charge": -1.07, "hydrogen_bonds_accepted": 0, "angle_from_the_leaving_atom": 122}, {"atoms": "Si2–F11", "group": "F", "length_ang": 1.698, "bond_order": 0.49, "charge": -0.6, "hydrogen_bonds_accepted": 0, "angle_from_the_leaving_atom": 88}], "other_changing_bonds": [{"atoms": "N4–H26", "length_ang": 1.286, "bond_order": 0.43}, {"atoms": "O14–H26", "length_ang": 1.238, "bond_order": 0.4}]}, {"point": "intermediate 3", "what": "an adduct", "molecules": "Si₄H₁₂N₄F₃⁺ + 4 H₂O", "free_energy_at_25_C_kJ_per_mol": {"ωB97M-V": -9.8, "PBE0-D3(BJ)": -2.6, "r²SCAN-D4": -4.8, "LC-ωPBE-D3(BJ)": -4.8, "ωB97M-V in C-PCM": -18.3}, "energy_without_thermal_terms_by_ωB97M-V_kJ_per_mol": -96.4, "centre": "Si2", "centre's_charge": 1.99, "centre's_neighbours": [{"atoms": "Si2–N10", "group": "NH₂(Si), which leaves", "length_ang": 1.837, "bond_order": 0.59, "charge": -0.97, "hydrogen_bonds_accepted": 0}, {"atoms": "Si2–F1", "group": "F", "length_ang": 1.666, "bond_order": 0.55, "charge": -0.62, "hydrogen_bonds_accepted": 0, "angle_from_the_leaving_atom": 89}, {"atoms": "Si2–F3", "group": "F", "length_ang": 1.615, "bond_order": 0.65, "charge": -0.57, "hydrogen_bonds_accepted": 0, "angle_from_the_leaving_atom": 119}, {"atoms": "Si2–N4", "group": "NH₂(Si)", "length_ang": 1.837, "bond_order": 0.59, "charge": -0.97, "hydrogen_bonds_accepted": 0, "angle_from_the_leaving_atom": 123}, {"atoms": "Si2–F11", "group": "F", "length_ang": 1.685, "bond_order": 0.5, "charge": -0.6, "hydrogen_bonds_accepted": 0, "angle_from_the_leaving_atom": 89}]}, {"point": "saddle 4", "what": "Between the two ends of its descents, Si2–O13 forms.", "unstable_mode_per_cm": "84i", "that_mode_mostly_changes": ["Si2–O13"], "free_energy_at_25_C_kJ_per_mol": {"ωB97M-V": -8.3, "PBE0-D3(BJ)": 8.7, "r²SCAN-D4": 1.7, "LC-ωPBE-D3(BJ)": -1.8, "ωB97M-V in C-PCM": -14.5}, "energy_without_thermal_terms_by_ωB97M-V_kJ_per_mol": -86.1, "centre": "Si2", "centre's_charge": 1.97, "centre's_neighbours": [{"atoms": "Si2–N10", "group": "NH₂(Si), which leaves", "length_ang": 1.86, "bond_order": 0.57, "charge": -0.94, "hydrogen_bonds_accepted": 0}, {"atoms": "Si2–F1", "group": "F", "length_ang": 1.653, "bond_order": 0.56, "charge": -0.61, "hydrogen_bonds_accepted": 0, "angle_from_the_leaving_atom": 90}, {"atoms": "Si2–F3", "group": "F", "length_ang": 1.617, "bond_order": 0.63, "charge": -0.58, "hydrogen_bonds_accepted": 0, "angle_from_the_leaving_atom": 110}, {"atoms": "Si2–N4", "group": "NH₂(Si)", "length_ang": 1.837, "bond_order": 0.59, "charge": -0.96, "hydrogen_bonds_accepted": 0, "angle_from_the_leaving_atom": 140}, {"atoms": "Si2–F11", "group": "F", "length_ang": 1.693, "bond_order": 0.49, "charge": -0.59, "hydrogen_bonds_accepted": 0, "angle_from_the_leaving_atom": 87}, {"atoms": "Si2–O13", "group": "OH₂", "length_ang": 2.926, "bond_order": 0.06, "charge": -0.79, "hydrogen_bonds_accepted": 0, "angle_from_the_leaving_atom": 67}]}, {"point": "intermediate 4", "what": "an adduct", "molecules": "Si₄H₁₄N₄OF₃⁺ + 3 H₂O", "free_energy_at_25_C_kJ_per_mol": {"ωB97M-V": -74.8, "PBE0-D3(BJ)": -58.7, "r²SCAN-D4": -68.8, "LC-ωPBE-D3(BJ)": -73.0, "ωB97M-V in C-PCM": -75.0}, "energy_without_thermal_terms_by_ωB97M-V_kJ_per_mol": -158.8, "centre": "Si2", "centre's_charge": 1.91, "centre's_neighbours": [{"atoms": "Si2–N10", "group": "NH₂(Si), which leaves", "length_ang": 1.931, "bond_order": 0.48, "charge": -0.94, "hydrogen_bonds_accepted": 0}, {"atoms": "Si2–F1", "group": "F", "length_ang": 1.668, "bond_order": 0.54, "charge": -0.63, "hydrogen_bonds_accepted": 0, "angle_from_the_leaving_atom": 91}, {"atoms": "Si2–F3", "group": "F", "length_ang": 1.707, "bond_order": 0.47, "charge": -0.58, "hydrogen_bonds_accepted": 1, "angle_from_the_leaving_atom": 89}, {"atoms": "Si2–N4", "group": "NH₂(Si)", "length_ang": 1.946, "bond_order": 0.47, "charge": -0.94, "hydrogen_bonds_accepted": 0, "angle_from_the_leaving_atom": 93}, {"atoms": "Si2–F11", "group": "F", "length_ang": 1.671, "bond_order": 0.54, "charge": -0.62, "hydrogen_bonds_accepted": 0, "angle_from_the_leaving_atom": 88}, {"atoms": "Si2–O14", "group": "OH₂", "length_ang": 1.801, "bond_order": 0.48, "charge": -0.71, "hydrogen_bonds_accepted": 0, "angle_from_the_leaving_atom": 178}]}, {"point": "saddle 5", "what": "Between the two ends of its descents, H32 moves from O14 to O13.", "unstable_mode_per_cm": "440i", "that_mode_mostly_changes": ["O14–H32", "O13–H32"], "free_energy_at_25_C_kJ_per_mol": {"ωB97M-V": -68.2, "PBE0-D3(BJ)": -56.4, "r²SCAN-D4": -68.2, "LC-ωPBE-D3(BJ)": -68.2, "ωB97M-V in C-PCM": -65.2}, "energy_without_thermal_terms_by_ωB97M-V_kJ_per_mol": -151.7, "centre": "Si2", "centre's_charge": 1.91, "centre's_neighbours": [{"atoms": "Si2–N10", "group": "NH₂(Si), which leaves", "length_ang": 1.941, "bond_order": 0.48, "charge": -0.93, "hydrogen_bonds_accepted": 0}, {"atoms": "Si2–F1", "group": "F", "length_ang": 1.674, "bond_order": 0.54, "charge": -0.63, "hydrogen_bonds_accepted": 0, "angle_from_the_leaving_atom": 90}, {"atoms": "Si2–F3", "group": "F", "length_ang": 1.692, "bond_order": 0.48, "charge": -0.6, "hydrogen_bonds_accepted": 0, "angle_from_the_leaving_atom": 89}, {"atoms": "Si2–N4", "group": "NH₂(Si)", "length_ang": 1.951, "bond_order": 0.46, "charge": -0.94, "hydrogen_bonds_accepted": 0, "angle_from_the_leaving_atom": 93}, {"atoms": "Si2–F11", "group": "F", "length_ang": 1.696, "bond_order": 0.51, "charge": -0.6, "hydrogen_bonds_accepted": 1, "angle_from_the_leaving_atom": 87}, {"atoms": "Si2–O14", "group": "OH", "length_ang": 1.77, "bond_order": 0.53, "charge": -0.77, "hydrogen_bonds_accepted": 1, "angle_from_the_leaving_atom": 178}], "other_changing_bonds": [{"atoms": "O13–H32", "length_ang": 1.186, "bond_order": 0.44}, {"atoms": "O14–H32", "length_ang": 1.228, "bond_order": 0.39}]}, {"point": "intermediate 5", "what": "an adduct", "molecules": "Si₄H₁₃N₄OF₃ + H₃O⁺ + 2 H₂O", "free_energy_at_25_C_kJ_per_mol": {"ωB97M-V": -69.6, "PBE0-D3(BJ)": -56.4, "r²SCAN-D4": -67.3, "LC-ωPBE-D3(BJ)": -68.4, "ωB97M-V in C-PCM": -63.8}, "energy_without_thermal_terms_by_ωB97M-V_kJ_per_mol": -159.3, "centre": "Si2", "centre's_charge": 1.9, "centre's_neighbours": [{"atoms": "Si2–N10", "group": "NH₂(Si), which leaves", "length_ang": 1.957, "bond_order": 0.46, "charge": -0.93, "hydrogen_bonds_accepted": 0}, {"atoms": "Si2–F1", "group": "F", "length_ang": 1.679, "bond_order": 0.53, "charge": -0.63, "hydrogen_bonds_accepted": 0, "angle_from_the_leaving_atom": 89}, {"atoms": "Si2–F3", "group": "F", "length_ang": 1.701, "bond_order": 0.47, "charge": -0.6, "hydrogen_bonds_accepted": 0, "angle_from_the_leaving_atom": 87}, {"atoms": "Si2–N4", "group": "NH₂(Si)", "length_ang": 1.959, "bond_order": 0.45, "charge": -0.94, "hydrogen_bonds_accepted": 0, "angle_from_the_leaving_atom": 92}, {"atoms": "Si2–F11", "group": "F", "length_ang": 1.705, "bond_order": 0.5, "charge": -0.6, "hydrogen_bonds_accepted": 1, "angle_from_the_leaving_atom": 86}, {"atoms": "Si2–O14", "group": "OH", "length_ang": 1.739, "bond_order": 0.58, "charge": -0.84, "hydrogen_bonds_accepted": 1, "angle_from_the_leaving_atom": 177}], "imaginary_modes_counted_as_real_per_cm": ["6i"]}, {"point": "saddle 6", "what": "Between the two ends of its descents, Si2–N10 breaks.", "unstable_mode_per_cm": "81i", "that_mode_mostly_changes": ["Si2–N10"], "free_energy_at_25_C_kJ_per_mol": {"ωB97M-V": -25.8, "PBE0-D3(BJ)": -9.4, "r²SCAN-D4": -17.8, "LC-ωPBE-D3(BJ)": -18.4, "ωB97M-V in C-PCM": -32.8}, "energy_without_thermal_terms_by_ωB97M-V_kJ_per_mol": -115.6, "centre": "Si2", "centre's_charge": 1.97, "centre's_neighbours": [{"atoms": "Si2–N10", "group": "NH₂(Si), which leaves", "length_ang": 2.72, "bond_order": 0.11, "charge": -1.0, "hydrogen_bonds_accepted": 0}, {"atoms": "Si2–F1", "group": "F", "length_ang": 1.638, "bond_order": 0.58, "charge": -0.61, "hydrogen_bonds_accepted": 0, "angle_from_the_leaving_atom": 173}, {"atoms": "Si2–F3", "group": "F", "length_ang": 1.682, "bond_order": 0.54, "charge": -0.59, "hydrogen_bonds_accepted": 1, "angle_from_the_leaving_atom": 86}, {"atoms": "Si2–N4", "group": "NH₂(Si)", "length_ang": 1.93, "bond_order": 0.46, "charge": -0.94, "hydrogen_bonds_accepted": 0, "angle_from_the_leaving_atom": 84}, {"atoms": "Si2–F11", "group": "F", "length_ang": 1.654, "bond_order": 0.57, "charge": -0.61, "hydrogen_bonds_accepted": 0, "angle_from_the_leaving_atom": 73}, {"atoms": "Si2–O14", "group": "OH", "length_ang": 1.666, "bond_order": 0.68, "charge": -0.9, "hydrogen_bonds_accepted": 0, "angle_from_the_leaving_atom": 81}]}, "the products' complex"], "barrier_at_25_C_kJ_per_mol": {"ωB97M-V": 49.0, "PBE0-D3(BJ)": 49.3, "r²SCAN-D4": 51.0, "LC-ωPBE-D3(BJ)": 54.6, "ωB97M-V in C-PCM": 42.2}}, "other_minima": [{"point": "intermediate 6", "what": "an adduct", "molecules": "Si₄H₁₂N₄F₃⁺ + 4 H₂O", "free_energy_at_25_C_kJ_per_mol": {"ωB97M-V": -26.0, "PBE0-D3(BJ)": -16.9, "r²SCAN-D4": -16.8, "LC-ωPBE-D3(BJ)": -24.7, "ωB97M-V in C-PCM": -32.0}, "energy_without_thermal_terms_by_ωB97M-V_kJ_per_mol": -101.1, "note": "It's the same molecule as intermediate 2, but for its conformer and any protons away from the centre, with a like group named as the one that leaves. So no saddle need be crossed between them.", "centre": "Si2", "centre's_charge": 1.95, "centre's_neighbours": [{"atoms": "Si2–N10", "group": "NH(Si), which leaves", "length_ang": 1.727, "bond_order": 0.75, "charge": -1.18, "hydrogen_bonds_accepted": 0}, {"atoms": "Si2–F1", "group": "F", "length_ang": 1.687, "bond_order": 0.52, "charge": -0.64, "hydrogen_bonds_accepted": 0, "angle_from_the_leaving_atom": 92}, {"atoms": "Si2–F3", "group": "F", "length_ang": 1.63, "bond_order": 0.62, "charge": -0.58, "hydrogen_bonds_accepted": 0, "angle_from_the_leaving_atom": 125}, {"atoms": "Si2–N4", "group": "NH₂(Si)", "length_ang": 1.834, "bond_order": 0.56, "charge": -0.98, "hydrogen_bonds_accepted": 0, "angle_from_the_leaving_atom": 120}, {"atoms": "Si2–F11", "group": "F", "length_ang": 1.717, "bond_order": 0.47, "charge": -0.62, "hydrogen_bonds_accepted": 1, "angle_from_the_leaving_atom": 90}], "imaginary_modes_counted_as_real_per_cm": ["55i"]}, {"point": "intermediate 7", "what": "an adduct", "molecules": "Si₄H₁₄N₄OF₃⁺ + 3 H₂O", "free_energy_at_25_C_kJ_per_mol": {"ωB97M-V": -26.4, "PBE0-D3(BJ)": -11.5, "r²SCAN-D4": -18.2, "LC-ωPBE-D3(BJ)": -23.5, "ωB97M-V in C-PCM": -29.4}, "energy_without_thermal_terms_by_ωB97M-V_kJ_per_mol": -116.2, "centre": "Si2", "centre's_charge": 1.9, "centre's_neighbours": [{"atoms": "Si2–N10", "group": "NH₂(Si), which leaves", "length_ang": 1.953, "bond_order": 0.45, "charge": -0.95, "hydrogen_bonds_accepted": 0}, {"atoms": "Si2–F1", "group": "F", "length_ang": 1.681, "bond_order": 0.52, "charge": -0.64, "hydrogen_bonds_accepted": 0, "angle_from_the_leaving_atom": 87}, {"atoms": "Si2–F3", "group": "F", "length_ang": 1.687, "bond_order": 0.53, "charge": -0.63, "hydrogen_bonds_accepted": 0, "angle_from_the_leaving_atom": 166}, {"atoms": "Si2–N4", "group": "NH(Si)", "length_ang": 1.791, "bond_order": 0.63, "charge": -1.18, "hydrogen_bonds_accepted": 0, "angle_from_the_leaving_atom": 96}, {"atoms": "Si2–F11", "group": "F", "length_ang": 1.71, "bond_order": 0.47, "charge": -0.61, "hydrogen_bonds_accepted": 1, "angle_from_the_leaving_atom": 89}, {"atoms": "Si2–O14", "group": "OH₂", "length_ang": 1.948, "bond_order": 0.39, "charge": -0.69, "hydrogen_bonds_accepted": 0, "angle_from_the_leaving_atom": 82}]}], "ways_into_side_wells": [{"from": "intermediate 2", "to": "intermediate 7", "point": "saddle 7", "what": "Between the two ends of its descents, Si2–O14 forms.", "unstable_mode_per_cm": "81i", "that_mode_mostly_changes": ["Si2–O14"], "free_energy_at_25_C_kJ_per_mol": {"ωB97M-V": -6.7, "PBE0-D3(BJ)": 7.3, "r²SCAN-D4": 3.5, "LC-ωPBE-D3(BJ)": -3.6, "ωB97M-V in C-PCM": -12.2}, "energy_without_thermal_terms_by_ωB97M-V_kJ_per_mol": -89.2, "centre": "Si2", "centre's_charge": 1.94, "centre's_neighbours": [{"atoms": "Si2–N10", "group": "NH₂(Si), which leaves", "length_ang": 1.891, "bond_order": 0.51, "charge": -0.95, "hydrogen_bonds_accepted": 0}, {"atoms": "Si2–F1", "group": "F", "length_ang": 1.676, "bond_order": 0.53, "charge": -0.63, "hydrogen_bonds_accepted": 0, "angle_from_the_leaving_atom": 86}, {"atoms": "Si2–F3", "group": "F", "length_ang": 1.649, "bond_order": 0.6, "charge": -0.6, "hydrogen_bonds_accepted": 0, "angle_from_the_leaving_atom": 142}, {"atoms": "Si2–N4", "group": "NH(Si)", "length_ang": 1.737, "bond_order": 0.7, "charge": -1.19, "hydrogen_bonds_accepted": 0, "angle_from_the_leaving_atom": 107}, {"atoms": "Si2–F11", "group": "F", "length_ang": 1.681, "bond_order": 0.52, "charge": -0.62, "hydrogen_bonds_accepted": 0, "angle_from_the_leaving_atom": 87}, {"atoms": "Si2–O14", "group": "OH₂", "length_ang": 2.802, "bond_order": 0.09, "charge": -0.8, "hydrogen_bonds_accepted": 0, "angle_from_the_leaving_atom": 71}]}], "net_reaction": {"about": "That bond's reaction with the neutral reagent, between separate molecules in the continuum with no explicit water, each at 1 mol/L but for water, which is pure. Against eight measured equilibria, ωB97M-V's net reactions are 28 kJ/mol (109%) too favourable for the four in which HF replaces a borate's OH, and 6 (47%) off on average for the rest. Against the NBS tables (Wagman et al., J. Phys. Chem. Ref. Data 11, Suppl. 2, 1982), ωB97M-V in SMD hydrates a lone HF 14 kJ/mol (43%) too weakly, and a water 4 kJ/mol (16%) too strongly, which by itself makes the side with HF too high.", "smiles": "F + F[Si]1(F)N[SiH2]N[SiH2]N[SiH2]N1 >> N[SiH2]N[SiH2]N[SiH2]N[Si](F)(F)F", "free_energy_at_25_C_kJ_per_mol": {"ωB97M-V": -29.4, "PBE0-D3(BJ)": -31.0, "r²SCAN-D4": -39.2, "LC-ωPBE-D3(BJ)": -25.0, "CCSD(T)": -30.3, "ωB97M-V in C-PCM": -30.2}, "energy_without_thermal_terms_by_ωB97M-V_kJ_per_mol": -66.0}, "other_saddles_or_held_points": {"about": "These are the structures' own B3LYP-D4 energies, with no thermal terms, above the reactants' complex. None is on the paths above.", "list": [{"between": ["the products' complex", "intermediate 7"], "is_a_saddle": true, "energy_kJ_per_mol": 3.2, "changing_bonds_ang": ["Si–N 2.77", "O–H 1.11", "O–H 1.33"]}, {"between": ["the reactants' complex", "intermediate 6"], "is_a_saddle": true, "energy_kJ_per_mol": 35.7, "changing_bonds_ang": ["Si–F 2.84", "F–H 1.08", "O–H 1.29"]}, {"between": ["the reactants' complex", "intermediate 2"], "is_a_saddle": true, "energy_kJ_per_mol": 37.9, "changing_bonds_ang": ["Si–F 2.51", "F–H 1.16", "O–H 1.19"]}]}, "starts_in_the_search": 9332, "doubts": ["Some of these results are doubtful; see the notes after them."], "series": ["SiF₂ in a ring of NH and SiH₂, in which what changes is the ring's size", "SiF₂–NH in the ring SiF₂NH(SiH₂NH)₃ with each etchant"], "structures_ang": {"the separate cluster": ["F -1.476 -1.004 3.142", "Si -0.852 -0.326 1.822", "F -0.128 0.993 2.407", "N -2.122 0.031 0.770", "Si -1.997 0.249 -0.961", "N -0.626 1.196 -1.399", "Si 0.974 0.657 -1.783", "N 2.037 0.453 -0.430", "Si 2.022 -0.828 0.722", "N 0.377 -1.250 1.121", "H -3.028 0.258 1.185", "H -1.827 -1.055 -1.640", "H -3.265 0.894 -1.367", "H -0.692 2.186 -1.148", "H 1.612 1.648 -2.679", "H 0.802 -0.659 -2.440", "H 2.698 1.211 -0.256", "H 2.790 -0.371 1.902", "H 2.599 -2.091 0.201", "H 0.103 -2.193 0.833"], "the reactants' complex": ["F -0.122 2.723 -2.908", "Si 0.557 1.578 -2.003", "F 1.731 2.383 -1.254", "N -0.458 0.998 -0.775", "Si -1.843 -0.007 -0.807", "N -1.472 -1.595 0.044", "Si -0.271 -2.787 -0.708", "N 0.202 -2.247 -2.250", "Si 1.567 -1.266 -2.680", "N 1.117 0.375 -3.043", "F 2.392 2.080 2.157", "O 2.046 -0.255 1.697", "O -0.437 -0.891 2.511", "O -0.156 2.796 1.511", "O -1.767 1.337 3.150", "H -0.370 1.557 0.095", "H -2.936 0.555 0.004", "H -2.240 -0.365 -2.176", "H -2.368 -2.083 0.203", "H 0.866 -2.781 0.222", "H -1.024 -4.051 -0.756", "H -0.441 -2.469 -3.016", "H 2.229 -1.788 -3.891", "H 2.439 -1.298 -1.485", "H 1.273 0.662 -4.012", "H -0.957 -0.096 2.821", "H 2.082 -0.431 0.743", "H 2.256 1.081 1.948", "H 1.128 -0.508 1.990", "H -0.495 -1.552 3.218", "H -1.126 -1.362 1.020", "H 0.784 2.692 1.773", "H -0.275 3.736 1.310", "H -2.658 1.319 2.767", "H -1.253 1.959 2.578"], "saddle 1": ["F -0.307 2.901 -2.004", "Si -0.247 1.312 -1.778", "F -1.227 0.807 -2.983", "N -1.141 0.806 -0.409", "Si -2.187 -0.526 -0.221", "N -1.199 -1.977 0.352", "Si 0.038 -2.793 -0.758", "N 0.075 -2.076 -2.300", "Si 1.273 -1.004 -2.981", "N 1.203 0.552 -2.227", "F 1.228 2.155 -0.053", "O 2.320 0.063 1.184", "O 0.118 -0.748 2.467", "O 0.264 3.392 1.721", "O -1.049 1.645 3.031", "H -0.842 1.219 0.475", "H -3.133 -0.322 0.889", "H -2.824 -0.945 -1.476", "H -1.850 -2.697 0.702", "H 1.328 -2.581 -0.080", "H -0.418 -4.193 -0.780", "H -0.659 -2.364 -2.951", "H 0.971 -0.961 -4.428", "H 2.642 -1.511 -2.739", "H 2.045 0.856 -1.740", "H 0.349 -1.285 3.240", "H 2.562 -0.585 0.504", "H 1.963 0.837 0.685", "H 0.984 -0.492 2.038", "H -1.034 1.796 3.989", "H -0.693 -1.633 1.218", "H -0.363 4.046 1.369", "H 0.720 2.844 0.870", "H -0.632 0.755 2.891", "H -0.280 2.708 2.279"], "intermediate 1": ["F -1.687 -0.548 -2.419", "Si -1.819 0.451 -1.030", "F -1.966 1.459 0.407", "N -1.582 -0.884 0.045", "Si -1.592 -0.795 1.742", "N -0.142 0.169 2.363", "Si -0.008 2.016 2.316", "N 0.618 2.579 0.837", "Si -0.098 2.955 -0.700", "N -0.512 1.492 -1.568", "F -3.338 0.878 -1.460", "O 0.894 -3.332 -0.028", "O 1.693 -0.083 -1.476", "O 0.538 -2.134 -2.560", "O 1.947 -1.049 0.875", "H 1.645 -1.975 0.651", "H -2.754 -0.159 2.382", "H -1.346 -2.140 2.299", "H -0.011 -0.105 3.350", "H 0.990 2.261 3.375", "H -1.336 2.524 2.683", "H 1.636 2.676 0.843", "H 0.956 3.626 -1.496", "H -1.246 3.870 -0.533", "H -0.408 1.548 -2.584", "H 1.860 -0.402 -0.511", "H -1.374 -1.795 -0.360", "H 0.881 0.548 -1.454", "H 1.448 -4.126 -0.074", "H 0.788 -2.494 -3.426", "H 0.703 -0.230 1.880", "H -0.343 -1.717 -2.673", "H 0.758 -3.055 -0.961", "H 2.841 -1.125 1.244", "H 1.368 -0.904 -1.982"], "saddle 2": ["F -1.676 -0.681 -2.361", "Si -1.815 0.326 -0.990", "F -1.958 1.364 0.412", "N -1.505 -0.973 0.100", "Si -1.481 -0.864 1.800", "N -0.061 0.168 2.370", "Si -0.010 2.015 2.293", "N 0.581 2.568 0.793", "Si -0.150 2.908 -0.736", "N -0.502 1.385 -1.585", "F -3.325 0.753 -1.433", "O 1.199 -3.303 -0.066", "O 1.641 0.042 -1.568", "O 0.605 -2.212 -2.569", "O 2.029 -0.922 0.857", "H 1.774 -1.857 0.619", "H -2.657 -0.265 2.448", "H -1.169 -2.194 2.360", "H 0.111 -0.087 3.356", "H 0.991 2.327 3.333", "H -1.353 2.480 2.659", "H 1.595 2.707 0.791", "H 0.873 3.592 -1.556", "H -1.356 3.747 -0.619", "H -0.560 1.512 -2.602", "H 1.859 -0.239 -0.627", "H -1.273 -1.882 -0.298", "H 0.638 0.668 -1.545", "H 0.918 -3.020 -0.966", "H 0.812 -2.632 -3.419", "H 0.791 -0.200 1.865", "H -0.293 -1.831 -2.661", "H 0.392 -3.628 0.363", "H 2.926 -0.964 1.224", "H 1.410 -0.806 -2.041"], "intermediate 2": ["F -2.481 -0.166 -2.230", "Si -2.323 0.563 -0.723", "F -3.791 1.257 -0.866", "N -2.012 -0.925 0.075", "Si -1.827 -1.198 1.748", "N -0.170 -0.643 2.330", "Si 0.385 1.115 2.401", "N 0.821 1.653 0.846", "Si 0.040 2.651 -0.303", "N -0.964 1.615 -1.422", "F -2.102 1.382 0.777", "O 2.904 0.135 -0.581", "O 0.997 -0.065 -2.542", "O 0.578 -2.628 -1.780", "O 1.665 -1.927 0.673", "H 2.260 -2.560 1.104", "H -2.773 -0.494 2.627", "H -1.799 -2.650 2.003", "H -0.048 -1.030 3.281", "H 1.571 1.015 3.271", "H -0.708 1.888 3.004", "H 1.717 1.275 0.502", "H 1.056 3.238 -1.197", "H -0.842 3.668 0.283", "H -1.367 2.198 -2.173", "H 1.178 -0.001 -3.492", "H -1.983 -1.757 -0.514", "H -0.300 0.979 -1.937", "H 2.361 0.114 -1.406", "H 0.779 -1.019 -2.367", "H 0.551 -1.163 1.750", "H -0.342 -2.923 -1.704", "H 3.831 0.131 -0.863", "H 2.247 -1.227 0.278", "H 0.890 -2.500 -0.854"], "held point 1": ["F -3.469 0.418 -2.172", "Si -3.340 0.462 -0.590", "F -3.152 1.993 -0.198", "N -2.168 -0.588 -0.028", "Si -2.016 -1.386 1.482", "N -0.454 -0.803 2.232", "Si -0.037 0.999 2.145", "N 0.763 1.309 0.683", "Si 0.432 2.482 -0.564", "N -0.409 1.871 -1.927", "F -4.767 0.088 0.012", "O 3.611 -0.530 -0.021", "O 2.210 0.026 -2.300", "O 0.150 -1.610 -1.438", "O 1.584 -2.068 0.860", "H 1.920 -2.924 1.166", "H -3.096 -0.968 2.390", "H -1.850 -2.843 1.360", "H -0.422 -1.110 3.218", "H 0.789 1.173 3.355", "H -1.319 1.720 2.216", "H 1.656 0.822 0.568", "H 1.765 3.034 -0.912", "H -0.438 3.527 0.021", "H -1.140 2.437 -2.353", "H 2.615 -0.312 -3.113", "H -1.403 -0.819 -0.693", "H 0.077 1.307 -2.621", "H 3.197 -0.245 -0.875", "H 1.451 -0.577 -2.118", "H 0.352 -1.324 1.775", "H -0.049 -2.400 -1.963", "H 3.913 0.282 0.414", "H 2.379 -1.509 0.648", "H 0.661 -1.935 -0.657"], "the products' complex": ["F 2.202 1.467 2.229", "Si 0.680 1.882 1.786", "F 0.526 2.827 3.167", "N 0.937 0.824 0.204", "Si 1.772 -0.781 0.289", "N 1.455 -1.626 1.739", "Si 0.021 -2.511 2.128", "N -1.308 -1.752 1.314", "Si -2.435 -2.364 0.209", "N -1.888 -1.922 -1.499", "F 0.551 3.198 0.827", "O 2.386 2.366 -1.836", "O -1.491 0.808 -1.424", "O -0.670 0.986 2.125", "O 0.063 1.962 -3.308", "H 0.014 0.733 -0.263", "H 1.248 -1.536 -0.867", "H 3.208 -0.479 0.157", "H 2.116 -1.476 2.505", "H 0.033 -3.913 1.645", "H -0.111 -2.495 3.603", "H -1.363 -0.744 1.521", "H -3.756 -1.718 0.292", "H -2.479 -3.835 0.213", "H -2.559 -2.210 -2.225", "H 1.488 1.402 -0.461", "H -0.983 -2.347 -1.747", "H 2.628 3.281 -1.624", "H -1.005 1.280 -2.151", "H -1.762 -0.876 -1.581", "H -0.240 2.804 -3.681", "H -2.232 1.381 -1.175", "H -1.131 1.232 2.942", "H 0.900 2.175 -2.833", "H 3.187 1.975 -2.220"], "saddle 3": ["F 1.781 2.015 0.498", "Si 1.990 0.393 0.079", "F 3.600 0.552 0.182", "N 1.118 0.636 -1.454", "Si 1.153 -0.618 -2.750", "N 0.038 -1.866 -2.387", "Si -0.155 -2.950 -1.048", "N -0.548 -2.170 0.450", "Si 0.422 -1.801 1.791", "N 1.117 -0.096 1.630", "F 2.168 -1.258 -0.278", "O -0.679 3.368 0.426", "O -2.715 -0.131 0.642", "O -1.300 1.259 -1.139", "O -1.207 1.421 2.295", "H 1.359 1.561 -1.835", "H 0.682 0.083 -3.963", "H 2.545 -1.073 -2.923", "H -0.764 -1.876 -3.023", "H -1.282 -3.829 -1.432", "H 1.072 -3.738 -0.808", "H -1.476 -1.728 0.479", "H 1.572 -2.700 1.953", "H -0.381 -1.684 3.023", "H 0.340 0.574 1.849", "H -0.126 0.879 -1.239", "H -0.838 4.319 0.328", "H 0.288 3.243 0.408", "H 1.777 0.063 2.410", "H -3.672 0.022 0.637", "H -2.354 0.407 1.387", "H -1.847 0.666 -0.545", "H -1.224 2.122 -0.653", "H -1.126 2.261 1.788", "H -1.331 1.674 3.222"], "intermediate 3": ["F 2.230 2.429 0.429", "Si 2.363 0.870 -0.143", "F 3.950 1.032 -0.395", "N 1.207 1.292 -1.507", "Si 0.636 0.008 -2.708", "N -0.357 -1.108 -1.904", "Si -0.009 -2.465 -0.879", "N 0.152 -2.061 0.800", "Si 1.466 -1.559 1.750", "N 1.785 0.242 1.484", "F 2.408 -0.717 -0.707", "O -2.440 -0.820 1.702", "O -1.269 2.118 -0.496", "O -2.945 0.023 -0.861", "O -0.729 1.323 2.034", "H 1.606 2.097 -2.016", "H -0.149 0.807 -3.668", "H 1.845 -0.569 -3.313", "H -1.333 -0.793 -1.817", "H -1.173 -3.374 -0.979", "H 1.231 -3.113 -1.345", "H -0.758 -1.900 1.254", "H 2.731 -2.248 1.463", "H 1.112 -1.604 3.182", "H 0.884 0.740 1.734", "H 0.324 1.698 -1.093", "H -1.896 -0.047 1.983", "H -3.146 -0.903 2.361", "H 2.440 0.592 2.201", "H -1.631 2.982 -0.744", "H -1.967 1.444 -0.711", "H -3.886 0.148 -1.055", "H -2.902 -0.328 0.063", "H -0.819 1.997 2.724", "H -0.962 1.767 1.179"], "saddle 4": ["F 1.104 1.255 1.494", "Si 1.311 -0.004 0.443", "F 2.843 0.370 0.086", "N 0.160 0.780 -0.756", "Si -0.571 -0.222 -2.107", "N -1.392 -1.594 -1.516", "Si -0.835 -3.158 -0.999", "N -0.419 -3.286 0.687", "Si 1.021 -2.999 1.547", "N 1.270 -1.194 1.872", "F 1.328 -1.363 -0.567", "O -0.261 4.350 0.363", "O -1.345 -0.285 1.638", "O 1.446 3.193 -1.542", "O -1.942 2.233 0.633", "H 0.680 1.595 -1.168", "H -1.544 0.704 -2.718", "H 0.548 -0.532 -3.010", "H -2.403 -1.463 -1.427", "H -1.970 -4.085 -1.204", "H 0.339 -3.537 -1.807", "H -1.204 -3.554 1.285", "H 2.249 -3.427 0.862", "H 0.906 -3.560 2.906", "H 0.515 -0.870 2.495", "H -0.614 1.258 -0.245", "H 0.397 4.005 -0.282", "H 0.248 4.547 1.164", "H 2.136 -1.064 2.420", "H -1.706 0.599 1.422", "H -1.928 -0.913 1.188", "H 2.401 3.234 -1.372", "H 1.335 3.531 -2.445", "H -2.714 2.401 0.072", "H -1.388 3.056 0.589"], "intermediate 4": ["F 2.071 1.650 -1.042", "Si 0.997 0.485 -0.521", "F -0.199 -0.600 0.032", "N -0.242 1.913 -0.056", "Si -1.615 1.540 1.093", "N -2.902 0.782 0.267", "Si -3.086 -0.758 -0.512", "N -2.380 -0.845 -2.097", "Si -0.799 -1.123 -2.671", "N 0.285 0.307 -2.307", "F 2.038 -0.775 -0.869", "O 0.220 -3.127 1.180", "O 1.558 -1.367 2.769", "O 1.627 0.620 1.162", "O 3.871 1.858 1.581", "H -0.640 2.362 -0.891", "H -1.033 0.752 2.188", "H -2.077 2.862 1.565", "H -3.674 1.423 0.069", "H -4.542 -0.945 -0.700", "H -2.511 -1.818 0.335", "H -3.019 -0.534 -2.834", "H -0.833 -1.198 -4.146", "H -0.131 -2.291 -2.079", "H -0.192 1.160 -2.625", "H 0.339 2.654 0.357", "H 1.111 0.252 -2.919", "H -0.004 -2.401 0.569", "H 1.010 -1.184 3.548", "H 1.571 -0.181 1.805", "H 4.193 1.710 2.485", "H 1.092 -2.096 2.283", "H 2.514 1.088 1.305", "H 4.589 1.545 1.007", "H 0.794 -3.718 0.669"], "saddle 5": ["F 1.594 2.422 -1.389", "Si 0.886 1.109 -0.631", "F 0.057 -0.155 0.130", "N -0.556 2.283 -0.039", "Si -1.598 1.720 1.353", "N -2.791 0.623 0.816", "Si -2.740 -0.971 0.130", "N -2.318 -1.007 -1.555", "Si -0.837 -0.980 -2.398", "N -0.039 0.662 -2.278", "F 2.115 0.062 -1.150", "O 1.190 -2.450 1.965", "O 1.988 -0.108 2.706", "O 1.721 1.458 0.889", "O 2.538 -2.555 -0.393", "H -1.175 2.558 -0.812", "H -0.678 1.185 2.364", "H -2.277 2.940 1.837", "H -3.719 1.049 0.756", "H -4.123 -1.489 0.217", "H -1.804 -1.821 0.889", "H -3.128 -0.898 -2.171", "H -1.114 -1.152 -3.839", "H 0.159 -1.945 -1.918", "H -0.727 1.378 -2.544", "H -0.099 3.164 0.227", "H 0.675 0.731 -3.016", "H 0.248 -2.398 1.736", "H 2.932 -0.193 2.923", "H 1.664 -1.039 2.430", "H 1.661 -2.560 1.097", "H 1.869 0.647 1.799", "H 2.502 2.029 0.817", "H 2.433 -1.632 -0.701", "H 3.490 -2.665 -0.246"], "intermediate 5": ["F 1.756 2.201 -1.742", "Si 1.038 0.972 -0.850", "F 0.166 -0.223 -0.011", "N -0.364 2.236 -0.328", "Si -1.432 1.786 1.079", "N -2.636 0.671 0.609", "Si -2.614 -0.982 0.082", "N -2.198 -1.203 -1.589", "Si -0.723 -1.215 -2.449", "N 0.046 0.440 -2.450", "F 2.205 -0.164 -1.355", "O 0.227 -1.265 3.369", "O 2.420 -0.524 2.184", "O 1.899 1.364 0.609", "O 3.015 -2.187 0.295", "H -0.963 2.510 -1.116", "H -0.534 1.316 2.141", "H -2.102 3.046 1.468", "H -3.556 1.107 0.501", "H -4.008 -1.463 0.214", "H -1.705 -1.770 0.936", "H -3.014 -1.199 -2.204", "H -1.021 -1.500 -3.868", "H 0.291 -2.140 -1.923", "H -0.668 1.128 -2.719", "H 0.137 3.103 -0.093", "H 0.729 0.488 -3.217", "H -0.364 -1.688 2.723", "H 2.431 -2.960 0.239", "H 1.558 -0.805 2.646", "H 2.669 -1.267 1.530", "H 2.201 0.298 1.568", "H 2.656 1.954 0.485", "H 2.719 -1.587 -0.423", "H -0.260 -0.477 3.662"], "saddle 6": ["F 0.666 -2.779 -2.042", "Si 0.921 -1.656 -0.876", "F 1.790 -0.584 -1.839", "N 0.045 -2.725 0.471", "Si -1.766 -2.605 0.505", "N -2.266 -1.158 1.282", "Si -2.402 0.460 0.751", "N -0.907 1.478 1.144", "Si 0.441 0.832 2.207", "N 1.546 -0.021 1.206", "F 2.345 -2.210 -0.244", "O 2.867 1.790 -0.998", "O -0.814 1.124 -2.849", "O -0.446 -0.704 -0.878", "O 0.342 2.756 -1.000", "H 0.421 -2.500 1.401", "H -2.239 -2.795 -0.873", "H -2.206 -3.719 1.372", "H -2.661 -1.316 2.212", "H -2.685 0.653 -0.673", "H -3.413 1.114 1.605", "H -1.257 2.327 1.615", "H 0.965 2.065 2.828", "H -0.165 -0.078 3.191", "H 2.171 0.569 0.649", "H 0.335 -3.701 0.324", "H 2.122 -0.702 1.705", "H 2.686 0.961 -1.481", "H 3.604 2.215 -1.462", "H -0.234 1.012 -3.617", "H -0.399 1.843 -2.315", "H -0.462 1.870 0.267", "H -0.538 -0.071 -1.635", "H 1.309 2.533 -1.008", "H 0.283 3.721 -0.941"], "intermediate 6": ["F -0.414 -3.334 0.165", "Si -0.356 -1.833 0.932", "F 0.005 -2.550 2.351", "N 1.087 -1.400 -0.114", "Si 0.708 -0.716 -1.760", "N -0.035 0.815 -1.587", "Si -1.671 1.275 -1.687", "N -2.374 1.424 0.013", "Si -2.944 -0.119 0.853", "N -1.948 -1.427 0.400", "F -0.222 -0.302 1.698", "O 1.700 2.746 -0.202", "O 2.751 -3.671 -0.560", "O -0.300 2.451 1.646", "O 2.972 0.518 0.797", "H 1.722 -0.709 0.355", "H 2.021 -0.610 -2.418", "H -0.207 -1.666 -2.411", "H 0.608 1.572 -1.300", "H -1.837 2.628 -2.242", "H -2.482 0.244 -2.354", "H -3.166 2.087 -0.012", "H -2.936 0.231 2.281", "H -4.300 -0.324 0.314", "H -2.401 -2.130 -0.184", "H 3.506 -3.472 -1.135", "H 1.014 2.853 0.497", "H 2.104 3.618 -0.325", "H 2.294 -4.403 -1.003", "H -1.659 1.903 0.620", "H 1.674 -2.254 -0.272", "H -0.496 2.993 2.425", "H -0.063 1.566 1.983", "H 3.034 0.616 1.759", "H 2.612 1.379 0.475"], "intermediate 7": ["F 1.703 -2.711 -0.744", "Si 1.357 -1.390 0.238", "F 2.208 -2.059 1.532", "N -0.271 -1.984 0.687", "Si -1.170 -1.571 2.056", "N -2.292 -0.159 1.614", "Si -3.122 -0.332 -0.017", "N -2.044 0.124 -1.255", "Si -0.842 -0.779 -2.088", "N 0.789 -0.463 -1.384", "F 1.118 0.062 1.107", "O 3.254 1.921 -0.452", "O -0.597 2.131 1.307", "O 3.088 -0.661 -0.281", "O 0.670 2.496 -1.138", "H -0.509 -2.893 0.290", "H -2.125 -2.632 2.429", "H -0.421 -1.054 3.214", "H -2.991 -0.030 2.361", "H -4.278 0.578 0.046", "H -3.481 -1.758 -0.095", "H -2.094 1.110 -1.526", "H -1.120 -2.220 -2.050", "H -0.746 -0.274 -3.473", "H 0.846 0.564 -1.258", "H -0.529 2.784 2.021", "H 3.798 -0.973 0.304", "H 0.097 2.597 -0.347", "H 1.491 -0.670 -2.105", "H 0.179 1.543 1.408", "H -1.747 0.739 1.599", "H 3.177 0.354 -0.340", "H 3.868 2.209 -1.145", "H 0.375 3.157 -1.782", "H 2.363 2.244 -0.735"], "saddle 7": ["F 1.488 -2.845 -0.917", "Si 1.189 -1.581 0.142", "F 2.424 -2.102 1.102", "N -0.333 -2.165 0.743", "Si -1.206 -1.603 2.089", "N -2.261 -0.185 1.554", "Si -3.065 -0.363 -0.094", "N -1.975 0.126 -1.311", "Si -0.800 -0.761 -2.193", "N 0.821 -0.551 -1.401", "F 1.139 -0.144 1.011", "O 3.431 2.155 -0.510", "O -0.876 2.287 1.426", "O 3.586 -0.574 -0.900", "O 0.709 2.292 -0.852", "H -0.643 -3.062 0.366", "H -2.189 -2.609 2.528", "H -0.401 -1.059 3.193", "H -2.983 -0.021 2.274", "H -4.234 0.527 -0.028", "H -3.393 -1.794 -0.201", "H -1.975 1.132 -1.502", "H -1.124 -2.194 -2.201", "H -0.636 -0.190 -3.542", "H 0.906 0.465 -1.189", "H -0.305 2.414 2.202", "H 3.595 0.398 -0.722", "H 0.124 2.360 -0.062", "H 1.565 -0.747 -2.083", "H -1.520 3.012 1.471", "H -1.703 0.709 1.544", "H 4.182 -0.953 -0.238", "H 3.658 2.431 0.391", "H 0.348 2.907 -1.508", "H 2.456 2.289 -0.582"]}, "notes_on_the_results": {"doubts": ["Another path's highest level is nearly as low, and its barrier differs by over 10 kJ/mol. Which of the two is taken is uncertain."]}, "run_times": ["search by a learned potential (OrbMol-v2) plus a model of solvation (35 atoms): 1,062 s on 32 vCPUs (AMD EPYC).", "convergence of saddles, with the descents to their ends, by B3LYP-D4 in C-PCM water, in PySCF, 11 runs (35 atoms): 488 to 1,251 s each on 16 vCPUs (AMD EPYC).", "relaxation of the lowest candidates by B3LYP-D4 in C-PCM water, in PySCF, 11 runs (35 atoms): 57 to 1,164 s each on 16 vCPUs (AMD EPYC, Intel Xeon).", "vibrations by B3LYP-D4 in C-PCM water, in PySCF, 18 runs (35 atoms): 1,059 to 2,695 s each on 32 vCPUs (AMD EPYC, Intel Xeon).", "def2-TZVPD single points in PySCF, in four functionals in SMD water, and in ωB97M-V also in C-PCM and a vacuum, 22 runs (35 atoms): 1,017 to 1,569 s each on 8 vCPUs (AMD EPYC, Intel Xeon).", "search by a learned potential (OrbMol-v2) plus a model of solvation, 5 runs (15 to 35 atoms): 161 to 1,161 s each on 16 vCPUs (AMD EPYC, Intel Xeon).", "relaxed scan of a bond by B3LYP-D4 in C-PCM water, in PySCF (35 atoms): 1,955 s on 16 vCPUs (AMD EPYC).", "relaxation of the lowest candidates by B3LYP-D4 in C-PCM water, in PySCF, 2 runs (20 to 22 atoms): 271 to 548 s each on 8 vCPUs (AMD EPYC).", "vibrations by B3LYP-D4 in C-PCM water, in PySCF, 2 runs (20 to 22 atoms): 502 to 565 s each on 16 vCPUs (AMD EPYC).", "relaxation of the lowest candidates by B3LYP-D4 in C-PCM water, in PySCF, 6 runs (2 to 15 atoms): 12 to 165 s each on 4 vCPUs (AMD EPYC, Intel Xeon).", "vibrations by B3LYP-D4 in C-PCM water, in PySCF, 2 runs (2 to 15 atoms): 7 to 311 s each on 4 vCPUs (AMD EPYC).", "search by a learned potential (OrbMol-v2) plus a model of solvation (2 atoms): 11 s on 4 vCPUs (AMD EPYC).", "def2-TZVPD single points in PySCF, in four functionals in SMD water, and in ωB97M-V also in C-PCM and a vacuum, 4 runs (2 to 22 atoms): 11 to 771 s each on 4 vCPUs (AMD EPYC, Intel Xeon)."]}